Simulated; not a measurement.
{"formula": "Ba2(BO3)Br", "space_group": "P-3m1", "property": "point defect", "of": {"defect": "Ba vacancy", "site": ["Ba", "2d", "1/3", "2/3", 0.0733]}, "method": {"name": "HSE06 supercell at one k-point, with the atoms held where r²SCAN left them after a search in PBEsol, and corrected for its size", "program": "VASP 6.6.1, with our DFT code for the band gap and the permittivities, and pydefect 0.10.1 for the correction", "known_error": "This sort of defect wasn't checked systematically, but donors' levels deeper than 0.1 eV were 0.3 eV from measured ones on average, and anion vacancies' 0.5 eV; it binds localised holes less deeply than our study in r²SCAN, by up to 2 eV in the widest gaps."}, "notes": ["At a charge of 0 or above, the vacancy's holes can bond the anions around it in many ways. So further starting structures brought those anions together, or moved one towards the empty site. The most promising new structures, if any, were also relaxed in r²SCAN, and count where it finds them clearly lower. A still lower one isn't ruled out.", "The remaining notes are on the crystal's structure and ground state.", "The gap in r²SCAN is typically 20 to 30% too narrow, by our tests."], "caution": "Some of these results are doubtful; see the notes after them.", "structure": {"cell": {"a": 5.527, "c": 11.089}, "sites": [["Ba", "2d", "1/3", "2/3", 0.0733], ["Ba", "2d", "1/3", "2/3", 0.7019], ["B", "2c", 0, 0, 0.1322], ["O", "6i", 0.1449, 0.8551, 0.8681], ["Br", "2d", "1/3", "2/3", 0.3874]], "relaxed_in": "r²SCAN", "starting_structure": "a calculated one from the Open Quantum Materials Database"}, "values": {"host_band_gap_eV": 4.89, "stable_charges": [0, -1, -2], "further_charges_may_be_stable": true, "transition_levels": [{"charges": "0/-1", "above_valence_band_eV": null, "below_conduction_band_eV": null}, {"charges": "-1/-2", "above_valence_band_eV": 0.87, "below_conduction_band_eV": 4.02}]}, "ground_state": {"method": "r²SCAN", "program": "our DFT code", "energy_above_hull_meV_per_atom": 0, "magnetic_order": "none"}, "notes_on_the_results": {"notes": ["Charges from +2 to −2 were calculated, in a supercell of 56 atoms whose images lie 11.1 Å apart. There, at one mean-value k-point, away from Γ, VASP relaxed 27 defect structures with PBEsol, and then, with r²SCAN, the best at each charge that the defect held. A relaxation stops, often at its first step in the second functional, once it is predicted to gain under 4 meV more in the first or 8 meV in the second, and that gain is counted. One that runs out of steps may have up to 50 meV left. The size correction (after Kumagai and Oba) uses a static permittivity of 7.5 to 9.5 by axis. Of two sites it is on the one that is lowest at a charge of −2, by 0.50 eV in PBEsol. Its other charges were started only there, and on another site its levels may differ.", "VASP then ran HSE06 on two of the defect's structures and on the perfect cell, with the atoms held. Those are the states that were stable in r²SCAN or might become so, and the hybrid hasn't tested any other charge. The valence-band top is the perfect cell's highest level, moved by r²SCAN's step from its k-point to the true top, and the gap of 4.9 eV is HSE06's by our DFT code.", "As the Fermi level rises through the gap, the defect's charge goes from 0 to −1, then −2. (0/−1) isn't settled: at a charge of 0, a further hole may well be held like the one before it, but this method can't show by how much. (−1/−2) lies 0.87 eV above the valence-band top and 4.02 eV below the conduction-band bottom. It isn't known whether the defect can turn positive.", "Counting from the valence-band top, the study from r²SCAN's energies, in the same gap, has (0/−1) not settled; (−1/−2) at 1.49 eV. That study's energy at a charge of −1 isn't plain r²SCAN's, whose self-interaction tends to spread a carrier. The trapped hole's energy is taken from its orbital, as calculated in the same structure without that carrier.", "At a charge of −2, its 9 nearest O (at first 2.85 to 2.90 Å away) move about 0.15 Å outwards, and its 3 nearest B (at first 3.26 Å away) move about 0.05 Å outwards. At a charge of −1, with one unpaired electron and 79% of the atoms' spin on two O, its 9 nearest O (at first 2.85 to 2.90 Å away) move by up to 0.3 Å outwards, and its 3 nearest B (at first 3.26 Å away) move about 0.05 Å outwards.", "With self-interaction taken out, the study in r²SCAN traps a hole 1.49 eV from the valence-band top, at a charge of −1. Methods can differ by half an eV or more on such a carrier, even on one structure.", "HSE06 often makes so wide a gap too narrow, by a few tenths of an eV or, in the widest, by over 2 eV, so levels may lie further from one edge or both than is given, and one just inside the true gap may be missed."]}, "run_times": {"this_property": ["Our DFT code, r²SCAN single point (14 atoms, 36 k-points): 6 s on 4 vCPUs (Intel Xeon).", "Our DFT code, HSE06 single point with band energies (14 atoms, 36 k-points, bands at 1 k-point): 27 s on 16 vCPUs (Intel Xeon).", "Our DFT code, r²SCAN single point with band energies (14 atoms, 81 k-points, bands at 4 k-points): 6 s on 4 vCPUs (Intel Xeon).", "Our DFT code, r²SCAN DFPT Γ-point phonons, permittivity and Born charges with their ground state (14 atoms, 36 k-points, further k-points of its own for the field's response): 22 s on 16 vCPUs (AMD EPYC).", "pydefect, finite-size charge corrections, 30 runs: 2 to 4 s each on 4 vCPUs, summing to 75 s.", "Its runs, timed or not, include those on the perfect crystal, and the semilocal search for the defect's structures."]}}